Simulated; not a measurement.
{"fragment": "CHNH", "formula": "CH2N", "face": "γ-TiAl(110)", "about": "Part of a network of reactions for the thermal atomic layer deposition of TiAl on itself. The slab was cut from the crystal at rev-vdW-DF2's lattice (a = 2.808, c = 4.064 Å), and is 8.4 Å thick, with its lowest 57% of atoms held and Al outermost. Its indices are those of the usual four-atom cell, whose a is √2 times that one. In rev-vdW-DF2 it had the lowest surface energy, by only 1 to 3%, of 8 endings of 5 low-index faces that aren't polar, each in its smallest cell, at chemical potentials midway between those of the film's equilibria with its two neighbouring solids. In rev-vdW-DF2's tests of this slab with Cl, CO and an adatom, a finer k-mesh than the energies' moved an energy of adsorption by up to 0.02 eV (1.3%), a wider cell (where the site was the same) by 0.02 eV (1.4%), and more held layers by 0.09 eV (6.0%), where the percentages are of those energies' mean size. The film is taken to be this form of the crystal, though it may grow in another, or be amorphous. The clean slab has no moment in rev-vdW-DF2, but r²SCAN+rVV10 has a magnetic state that is 5 meV an atom lower, which isn't used.", "method": "Plane-wave PAW DFT. rev-vdW-DF2 made the structures and vibrations, from starts that learned potentials proposed, and r²SCAN+rVV10, optB88-vdW and RPBE are single points on those structures. optB88-vdW is close kin to rev-vdW-DF2, so their agreement shows little, and RPBE has no dispersion, so it binds large fragments too weakly. A star marks what is adsorbed. Each fragment is alone in its cell on a clean face, where a film that grows is crowded and rough. Energies are electronic, with no zero-point energy unless they say so. The slab is Al48Ti36, with its lowest 48 atoms held, in a cell of 1.37 nm² by 22.5 Å, with a dipole correction. Its k-mesh is 2×2 shifted for structures and 3×3 for energies, which are extrapolated from a Gaussian smearing of 0.2 eV. Each energy had a search for lower electronic states. rev-vdW-DF2's also tested for a magnet, and the other methods have spin only where it found one. Free molecules and solids were relaxed in rev-vdW-DF2 too, in cells and meshes of their own, and each method has one cutoff for them and the slab. Atoms count as bonded within 1.22 times the sum of their covalent radii plus 0.1 Å, and hollows of different stacking aren't told apart. Wavenumbers are with the slab held still, so by the reduced mass the stretch of a bond to one of its atoms is too low, by up to about half where that atom is much the lighter.", "search": "The learned potential PET-MAD relaxed 40 starts, which were made by docking it at random sites. It then tried 16 changes to the lowest. Another learned potential relaxed 96 more starts. DFT relaxed 5 of the proposed structures.", "known_errors": ["Against 9 binding energies of H, O and small molecules on Ru, Rh and Ir, derived from measurements, the mean absolute error was 0.33 eV (29% of the mean size) in rev-vdW-DF2, 0.49 (43%) in r²SCAN+rVV10, 0.33 (29%) in optB88-vdW and 0.29 (25%) in RPBE. In rev-vdW-DF2, all of them were too strong. RPBE's error is mostly that of NH₃ and two alkanes, which it binds too weakly or not at all. In rev-vdW-DF2, 7 differences between them of over 0.2 eV (0.61 on average) were 25% off, and 100% had the right sign. So rev-vdW-DF2 missed our pass mark (0.2 eV and 25%, with differences under 50% off and 85% right in sign). Trends between faces are barely tested. No measured case had a halogen, a precursor or a large ligand, or was on Mo or a compound.", "A random 75 early fragments were searched again, about three times as hard and from another seed. In rev-vdW-DF2 that found a state over 0.1 eV lower (3% of a mean formation energy) in 6 of them, by at most 0.8 eV. The larger ones among them had had about 50 to 65 starts on PET-MAD, where later ones have 112."], "formation_energy_eV": {"reaction": "CH4(g) + NH3(g) → CHNH* + 2.5 H2(g)", "rev-vdW-DF2": 0.92, "r²SCAN+rVV10": 1.14, "optB88-vdW": 0.88, "RPBE": 1.87, "range": "0.99 eV, 82% of their mean size (0.26 eV without RPBE)", "signs": "agree"}, "in_rev-vdW-DF2": {"bonded": "C to 1 Al and 2 Ti; H to 1 Ti; N to 1 Al and 1 Ti", "bonds_to_the_slab_Å": {"C1–Al(s)": [2.01], "C1–Ti(s)": [2.18, 2.21], "H2–Ti(s)": [1.94], "N3–Al(s)": [1.92], "N3–Ti(s)": [2.27]}, "own_bonds_Å": {"C1–H2": 1.16, "C1–N3": 1.41, "N3–H4": 1.02}, "bader_charge_e": -1.94, "bader_charges_e": {"C1": -0.78, "H2": -0.06, "N3": -1.46, "H4": 0.36}, "work_function_eV": {"clean": 4.29, "with_it": 4.06}, "d_band_centre_of_the_bonded_atoms_when_clean_eV": 1.13, "largest_move_of_a_slab_atom_Å": 0.48, "wavenumbers_cm-1": "247 322 373 477 505 659 774 1116 1209 1307 2254 3370", "poses_and_their_eV_above_it_on_the_structures_mesh": [["C to 1 Al and 2 Ti; H to 1 Ti; N to 1 Al and 1 Ti", 0.0], ["C to 1 Al and 1 Ti; N to 1 Al and 1 Ti", 0.13], ["C to 2 Al and 2 Ti; N to 2 Al and 1 Ti", 0.15], ["C to 2 Al and 1 Ti; N to 1 Al and 2 Ti", 0.29]], "structure_Å": "C1 0.00 0.00 0.43; H2 -0.32 -1.10 0.60; N3 -1.00 0.85 0.93; H4 -0.76 1.46 1.71; Ti(s) -0.27 -1.25 -1.33; Ti(s) -0.34 1.54 -1.12; Al(s) 1.99 0.19 0.18; Al(s) -2.71 0.28 0.25"}, "run_times": ["a search for a fragment's poses with the learned potential PET-MAD (88 atoms): 203 s on 16 vCPUs (Intel Xeon).", "relaxations with a learned potential, and not DFT (88 atoms): 12 s on one shared H100.", "rev-vdW-DF2 relaxation of a slab, 6 runs (84 to 88 atoms): 24 to 229 s each on 16 vCPUs (AMD EPYC, Intel Xeon).", "rev-vdW-DF2 single point on a slab, with a search for lower electronic states, 3 runs (84 to 88 atoms): 16 to 788 s each on 16 vCPUs (AMD EPYC, Intel Xeon).", "r²SCAN+rVV10 single point on a slab, with a search for lower electronic states, 2 runs (84 to 88 atoms): 80 to 129 s each on 16 vCPUs (AMD EPYC).", "optB88-vdW single point on a slab, with a search for lower electronic states, 2 runs (84 to 88 atoms): 35 to 43 s each on 16 vCPUs (AMD EPYC).", "RPBE single point on a slab, with a search for lower electronic states, 2 runs (84 to 88 atoms): 23 to 39 s each on 16 vCPUs (AMD EPYC).", "rev-vdW-DF2 force constants of an adsorbate by finite differences in the DFT code (88 atoms): 667 s on 16 vCPUs (Intel Xeon)."]}